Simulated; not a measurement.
{"formula": "Ti4AlAsN2", "space_group": "P-6m2", "property": "optical response and colour of a metal", "method": {"name": "r²SCAN", "program": "dft", "known_error": "In our tests on 21 metals, its reflectance near 633 nm missed the measured one by 4 percentage points in the median, but by 19 to 28 in copper, TiN and AuAl₂, and in an earlier test by 38 in VN."}, "notes": ["The spectrum is that of independent particles, without local fields or spin–orbit coupling. The free electrons' damping isn't calculated, but taken as 0.1 eV. The transitions between bands are smeared by 0.1 eV, and their lifetimes, which would smooth peaks and dips, are left out.", "A reflectance is a flat surface's at normal incidence, and the colour is that of its mirror reflection in daylight. They and ε are means over polarisations. The film is free-standing and has that mean ε, and the sunlight is AM1.5G. The sphere is far smaller than the wavelength, and a value for a range is a mean over photon energy.", "The lowest plasmon is taken as the first energy at which ε₁ rises through zero with an ε₂ under 2, or under 5 if that zero is sharp. The strongest peak of energy loss can lie far higher. Over 8 eV ε₁ often grazes zero, so the plasmon can be many eV wide, and another zero could have counted. Its energy hasn't been tested against measurement."], "structure": {"cell": {"a": 3.085, "c": 12.613}, "sites": [["Ti", "2g", 0, 0, 0.3534], ["Ti", "2h", "1/3", "2/3", 0.1755], ["Al", "1a", 0, 0, 0], ["As", "1d", "1/3", "2/3", 0.5], ["N", "2i", "2/3", "1/3", 0.2629]], "relaxed_in": "r²SCAN", "starting_structure": "a calculated one from the Open Quantum Materials Database"}, "values": {"unscreened_plasma_energy_of_free_electrons_eV": 2.9, "least_unscreened_plasma_energy_over_polarisations_eV": 2.62, "polarisation_of_plasmon_and_onset": "across c", "lowest_plasmon_eV": 16.33, "interband_onset_eV": null, "reflectance_percent": {"450 nm": 54, "550 nm": 54, "633 nm": 52, "650 nm": 52}, "permittivity_at_633_nm": {"ε1": 4.7, "ε2": 22}, "interband_ε2": {"0.5 eV": 59, "0.75 eV": 46, "1 eV": 40, "1.25 eV": 29, "1.5 eV": 25, "2 eV": 22, "3 eV": 13, "5 eV": 9.9}, "colour_CIELAB": {"L*": 78, "a*": -2, "b*": 1, "C*": 2}, "sunlight_absorbed_by_an_opaque_piece_percent": 44, "daylight_through_a_10_nm_film_percent": 20, "width_of_hyperbolic_range_eV": 0.0, "absorption_of_a_small_sphere_in_water_um2_per_um3": {"400 to 700 nm": 14, "700 to 1350 nm": 5.1}, "mean_interband_ε2_from_800_to_2500_nm": 38}, "ground_state": {"method": "r²SCAN", "program": "dft", "energy_above_hull_meV_per_atom": 77, "magnetic_order": "none"}, "notes_on_the_results": {"notes": ["The free electrons' plasma energy is 2.90 eV (3.0 across c and 2.6 along c). The plasmon is given for light polarised across c, where the crystal conducts best. That polarisation's ε₁ first rises through zero at 0.62 eV, but with an ε₂ of 54 that is too damped to count as a plasmon. The lowest zero that is sharp, or has little loss, is the plasmon at 16.33 eV.", "For light polarised across c, the ε₂ of the transitions between bands is already over 1 at 0.3 eV, the lowest energy that is looked at, so no onset is given. A clear window, in which it stays under 1 just above the plasmon, is looked for only where the plasmon lies under 5 eV.", "At 633 nm, depending on the polarisation, it reflects 51% across c and 55% along c, a contrast of 4 points.", "The absorption of a small sphere of it in water has no strong, clear peak between 0.5 and 5 eV, but rises to 43 μm² per μm³ by 5 eV. The sphere's plasmon needs ε₁ near −3.5 and a small ε₂.", "From 6.73 eV to 7.24 eV, ε₁ is negative for one polarisation and positive for another, and that is the widest of several such stretches. But to count as hyperbolic it has to be larger in size than ε₂ in both, and no such range is 0.05 eV wide. Within that stretch it comes nearest at 7.00 eV, where ε is −2.1 + 6.6i across c and 1.6 + 7.7i along c."]}, "run_times": {"this_property": ["r²SCAN single point with independent-particle optics (8 atoms, 784 k-points, 93 bands, k·p interpolation between the k-points): 50 s on 4 vCPUs (AMD EPYC)."]}}